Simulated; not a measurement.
{"formula": "Mn2ZrNbO8", "space_group": "Cmmm", "property": "relaxed structure and formation energy", "method": {"name": "r²SCAN+U (U = 1.7 eV on Mn)", "program": "our DFT code", "known_error": "On oxides and halides with a U in our tests, it missed measured formation enthalpies by 0.03 eV per atom and volumes by 1% on average. Its competing phases and elements may have used any of our builds. Put on one zero, their energies agreed within 0.13 meV per atom in nine of ten, but about one magnetic run in fifty ended in another state."}, "notes": ["A learned potential took the relaxation's first steps, and DFT finished it. No distortion of lower symmetry was looked for, except any that an order of spins or orbitals brings, so the crystal may be unstable against one.", "The hull is built from a list of measured and predicted phases of these elements, in the same method. Most of those were relaxed by a learned potential and then loosely by DFT, which in a few left the potential's cell as it was.", "The energies of the metals with a U, and of O₂, F₂ and Cl₂, each have a shift that is fitted to measured formation enthalpies.", "The states at the Fermi level are averaged over about 0.1 eV.", "A label such as O1 counts that element's sites, in the structure's order.", "Our list of phases has no other structure of this formula, so none was compared.", "r²SCAN+U can choose the wrong magnetic order, or give one to a crystal that really has none."], "caution": "Some of these results are doubtful; see the notes after them.", "values": {"formation_energy_eV_per_atom": -2.635, "energy_above_hull_meV_per_atom": 86, "band_gap_eV": 0.0, "states_at_fermi_level_per_eV_per_atom": 0.15, "unenhanced_sommerfeld_coefficient_mJ_per_K2_per_mol_of_atoms": 0.36, "density_g_per_cm3": 5.26, "volume_Å3_per_atom": 11.1, "magnetic_order": "antiferromagnetic", "kind_of_order_is_decided_in_this_method": true, "net_moment_μB_per_formula_unit": 0.0, "dimensions_of_bonding": 3, "is_polar": false, "nearest_neighbours_Å": {"Mn–O": 1.94, "Nb–O": 1.97, "Zr–O": 2.07}, "neighbours": {"Mn": "6 O (2 at 1.94, 2 at 1.97 and 2 at 2.01 Å) [MnO₆ octahedron, angles 76 to 103°]", "Zr": "6 O (4 at 2.07 and 2 at 2.09 Å) [ZrO₆ octahedron, angles 79 to 101°]", "Nb": "6 O (4 at 1.97 and 2 at 2.03 Å) [NbO₆ octahedron, angles 84 to 96°]", "O1": "2 Mn at 1.94 Å and 1 Zr at 2.09 Å", "O2": "2 Mn at 1.97 Å and 1 Nb at 2.03 Å", "O3": "1 Nb at 1.97 Å, 1 Mn at 2.01 Å and 1 Zr at 2.07 Å"}, "shortest_distances_of_other_pairs_Å": {"Mn–Mn": 3.04, "Zr–Nb": 3.05, "Mn–Nb": 3.61, "Mn–Zr": 3.62}, "lowest_mixture_of_other_formulas": [{"formula": "MnO2", "space_group": "P4_2/mnm", "share_of_atoms": 0.375, "formation_energy_eV_per_atom": -1.836, "structure_is_from": "the Materials Project"}, {"formula": "MnNb2O6", "space_group": "Pbcn", "share_of_atoms": 0.375, "formation_energy_eV_per_atom": -2.861, "structure_is_from": "the Materials Project"}, {"formula": "ZrO2", "space_group": "P2_1/c", "share_of_atoms": 0.25, "formation_energy_eV_per_atom": -3.841, "structure_is_from": "the Materials Project"}], "energy_above_that_mixture_meV_per_atom": 86}, "structure": {"cell": {"a": 6.557, "b": 6.653, "c": 6.107}, "sites": [["Mn", "4k", 0, 0, 0.2511], ["Zr", "2b", 0.5, 0, 0], ["Nb", "2c", 0.5, 0, 0.5], ["O", "4g", 0.1815, 0, 0], ["O", "4h", 0.1901, 0, 0.5], ["O", "8n", 0, 0.3016, 0.2616]], "relaxed_in": "r²SCAN+U (U = 1.7 eV on Mn)", "before_relaxation": {"source": "a calculated one from the Alexandria database", "space_group": "Cmmm", "cell": {"a": 6.66, "b": 6.793, "c": 6.192}, "sites": [["Mn", "4k", 0, 0, 0.2509], ["Zr", "2b", 0.5, 0, 0], ["Nb", "2c", 0.5, 0, 0.5], ["O", "4g", 0.1829, 0, 0], ["O", "4h", 0.1907, 0, 0.5], ["O", "8n", 0, 0.3028, 0.2612]]}}, "repeats": [{"of": "relaxation and ground state", "report": ["VASP relaxed Mn₂ZrNbO₈ again in r²SCAN+U, from our DFT code's structure and magnetic order, with VASP's own PAW files. Our DFT code's values are in brackets.", "It has space group Cmmm, with a = 6.561 Å (6.557 Å), b = 6.652 Å (6.653 Å), c = 6.102 Å (6.107 Å), and no atom shifted by more than 0.003 Å within the cell.", "Formation energy: −2.649 eV per atom (−2.635).", "Volume: 11.10 Å³ per atom (11.10).", "Gap: 0.00 eV (0.00).", "Largest site moment: 3.05 μB (3.06).", "VASP's U acts within its atomic spheres, on other orbitals than our DFT code's, so the codes differ more than they would without a U. VASP's fitted energies for Mn and O were matched to our DFT code's results, so the formation energies agree partly by construction.", "The repeat ended in the magnetic order that it was started in.", "VASP can't search for the lowest filling of the d orbitals, so it was started from the one that our DFT code found, and kept that. Started from free atoms instead, it finds the same filling."], "run_times": {"this_calculation": ["The learned potential PET-OMat, finite-difference Hessian to precondition DFT's relaxation (12 atoms): 9 s on 4 vCPUs (Intel Xeon)."]}}], "notes_on_the_results": {"notes": ["Through its 6 O, Mn shares edges with 2 Mn, and corners with 4 Zr and 4 Nb. Through its 6 O, Zr shares edges with 2 Nb, and corners with 8 Mn. Through its 6 O, Nb shares edges with 2 Zr, and corners with 8 Mn.", "The formation energy is relative to Mn's fitted energy, ω-Zr (not its usual form), bcc Nb and O₂'s fitted energy.", "Occupations of the d shells' natural orbitals, out of 1 for each spin, with U = 1.7 eV on Mn: Mn, majority 0.99 × 3, 0.73, 0.48 and minority 0.27, 0.22, 0.09 × 2, 0.08.", "The electrons with a U may settle in several states, and this is the lowest that a search found in this cell.", "Its Fermi level lies about 0.7 eV above a gap of about 0.5 eV, with 1 electron between them for every 12 atoms.", "The crystal comes out as a metal with its U, which suits insulators: a U favours moments, and an order of charges or orbitals that would open a gap can be missed."]}, "run_times": {"relaxation_and_ground_state": ["The learned potential PET-OMat, first guess at the structure, which DFT may not use (12 atoms): 11 s on 4 vCPUs (Intel Xeon).", "Our DFT code, r²SCAN+U single point, 9 runs (12 atoms, spin-polarised): from 7 s (72 k-points) to 17 s (256 k-points, light settings) on 4 vCPUs (AMD EPYC), summing to 1.9 min.", "Our DFT code, r²SCAN+U single point, 13 runs (spin-polarised): from 10 s (24 atoms, 96 k-points, light settings) to 48 s (48 atoms, 64 k-points, light settings) on 16 vCPUs (AMD EPYC), summing to 3.5 min.", "Our DFT code, r²SCAN+U search for the lowest filling of the orbitals, 2 runs (12 atoms, 3×3×3 k-mesh, spin-polarised, light settings): 7 to 70 s each on 4 vCPUs (AMD EPYC).", "Our DFT code, r²SCAN+U relaxation, 2 runs (12 atoms, 300 k-points, spin-polarised, 6 steps): 17 to 23 s each on 16 vCPUs (AMD EPYC).", "Our DFT code, r²SCAN+U single point with band energies (12 atoms, 640 k-points, bands at 272 k-points, spin-polarised): 34 s on 16 vCPUs (AMD EPYC).", "Together these used 88 vCPU-minutes."]}}